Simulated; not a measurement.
{"formula": "CaSO4", "space_group": "Cmcm", "property": "point defect", "of": {"defect": "interstitial H"}, "method": {"name": "HSE06 supercell at one k-point, with the atoms held where r²SCAN left them after a search in PBEsol, and corrected for its size", "program": "VASP 6.6.1, with our DFT code for the band gap and the permittivities, and pydefect 0.10.1 for the correction", "known_error": "This sort of defect wasn't checked systematically, but donors' levels deeper than 0.1 eV were 0.3 eV from measured ones on average, and anion vacancies' 0.5 eV."}, "notes": ["Charges from +1 to −1 were calculated, in a supercell of 72 atoms whose images lie 9.9 Å apart. There, at one mean-value k-point, away from Γ, VASP relaxed twelve defect structures with PBEsol, and then, with r²SCAN, the best at each charge that the defect held. A relaxation stops, often at its first step in the second functional, once it is predicted to gain under 4 meV more in the first or 8 meV in the second, and that gain is counted. One that runs out of steps may have up to 50 meV left. The size correction (after Kumagai and Oba) uses a static permittivity of 5.8 to 7.3 by axis.", "Only its likeliest places were calculated, so a lower one may have been missed. Only the nearest neighbours are listed, so longer bonds may be left out.", "The remaining notes are on the crystal's structure and ground state.", "The gap in r²SCAN is typically 20 to 30% too narrow, by our tests."], "caution": "Some of these results are doubtful; see the notes after them.", "structure": {"cell": {"a": 7.005, "b": 6.203, "c": 7.011}, "sites": [["Ca", "4c", 0, 0.1495, 0.25], ["S", "4c", 0, 0.6531, 0.25], ["O", "8f", 0, 0.2036, 0.5813], ["O", "8g", 0.1702, 0.512, 0.25]], "relaxed_in": "r²SCAN", "starting_structure": "a measured one from the Crystallography Open Database"}, "values": {"host_band_gap_eV": 8.09, "stable_charges": [1, -1], "transition_levels": [{"charges": "+1/-1", "above_valence_band_eV": 4.45, "below_conduction_band_eV": 3.64}]}, "ground_state": {"method": "r²SCAN", "program": "our DFT code", "energy_above_hull_meV_per_atom": 0, "magnetic_order": "none"}, "notes_on_the_results": {"notes": ["VASP then ran HSE06 on four of the defect's structures and on the perfect cell, with the atoms held. Those are the states that were stable in r²SCAN or might become so, and the hybrid hasn't tested any other charge. The valence-band top is the perfect cell's highest level, moved by r²SCAN's step from its k-point to the true top, and the gap of 8.1 eV is HSE06's by our DFT code.", "As the Fermi level rises through the gap, the defect's charge goes from +1 to −1. (+1/−1) lies 4.45 eV above the valence-band top and 3.64 eV below the conduction-band bottom. It takes more than one electron at once (negative U), and there the charge 0 lies 0.68 eV higher.", "Counting from the valence-band top, the study from r²SCAN's energies, in the same gap, has (+1/−1) at 4.29 eV.", "At a charge of +1, it has 1 O at 1.07 Å. At a charge of −1, it has 1 O at 0.97 Å, and one O atom has moved 1.1 Å towards it.", "At a charge of −1, HSE06 leaves a force of 0.7 eV/Å, net of any in the perfect cell, on an atom, so that state might gain up to some tenths of an eV by relaxing.", "In r²SCAN the lowest state at a charge of −1 came from the proton's own structure, and lies 1.19 eV below the best from the other starting structures. From +1 to that state the H stays bonded to O, and one S–O bond lengthens from 1.58 to 2.49 Å.", "HSE06 often makes so wide a gap too narrow, by a few tenths of an eV or, in the widest, by over 2 eV, so levels may lie further from one edge or both than is given, and one just inside the true gap may be missed."]}, "run_times": {"this_property": ["Our DFT code, r²SCAN single point (12 atoms, 72 k-points): 7 s on 4 vCPUs (AMD EPYC).", "Our DFT code, HSE06 single point (12 atoms, 32 k-points): 12 s on 16 vCPUs (AMD EPYC).", "Our DFT code, r²SCAN single point with band energies (12 atoms, 108 k-points, bands at 4 k-points): 8 s on 4 vCPUs (AMD EPYC).", "Our DFT code, r²SCAN DFPT Γ-point phonons, permittivity and Born charges with their ground state (12 atoms, 72 k-points, further k-points of its own for the field's response): 16 s on 16 vCPUs (AMD EPYC).", "pydefect, finite-size charge corrections, 16 runs: 2 to 3 s each on 4 vCPUs, summing to 38 s.", "Its runs, timed or not, include those on the perfect crystal, and the semilocal search for the defect's structures."]}}